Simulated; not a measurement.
{"formula": "LuFe4Al8", "space_group": "I4/mmm", "property": "Bader charges", "method": {"name": "r²SCAN, with Bader's analysis of the density", "program": "our DFT code", "known_error": "In our tests on over 100 crystals, our DFT code's and VASP's mean charges of an element differed by 0.01 e in the median, and by about 0.3 e at most, in perchlorates, where our DFT code's match a calculation with all the electrons."}, "notes": ["Sites are numbered by element in the order of the structure's list, and are given only where an element's atoms differ by 0.05 e or more.", "A Bader charge is not an oxidation state: in a salt it's usually smaller, and in an alloy it also counts how the atoms share the space.", "Our own script averages the atoms' charges, and gives any maximum of the density on a bond between two like atoms of a non-metal or metalloid to those atoms.", "Electrons between the atoms, as in an electride, count as an atom's unless the density has a maximum there.", "The remaining notes are on the crystal's structure and ground state.", "r²SCAN can give a metal moments that are too large, or that the real one lacks, and can choose the wrong order."], "values": {"mean_charges_e": {"Lu": 1.51, "Fe": -2.13, "Al": 0.88}, "charges_of_unlike_sites_e": {"Al1": 0.7, "Al2": 1.05}, "mean_basin_volumes_Å3": {"Lu": 14.6, "Fe": 20.7, "Al": 11.1}}, "structure": {"cell": {"a": 8.656, "c": 4.982}, "sites": [["Lu", "2a", 0, 0, 0], ["Fe", "8f", 0.25, 0.25, 0.25], ["Al", "8i", 0.3401, 0, 0], ["Al", "8j", 0.2797, 0.5, 0]], "relaxed_in": "r²SCAN", "starting_structure": "a measured one from the Crystallography Open Database"}, "ground_state": {"method": "r²SCAN", "program": "our DFT code", "energy_above_hull_meV_per_atom": 0, "magnetic_order": "ferromagnetic"}, "run_times": {"this_property": ["Our DFT code, r²SCAN single point with Bader charges (13 atoms, 640 k-points, spin-polarised): 49 s on 16 vCPUs (AMD EPYC)."]}}